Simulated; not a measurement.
{"formula": "BaMgF4", "space_group": "Cmc2_1", "property": "band gap", "method": {"name": "HSE06, without phonons or spin–orbit coupling, but for the values that name the coupling", "program": "dft", "known_error": "In our tests on 19 halides to which it gave over 6 eV, HSE06 was 2 eV narrower than the measured gap on average."}, "notes": ["HSE06's band edges were sought on its k-mesh, at points where the ground state's bands lie at or near their edges, and where its own levels pointed to a narrower gap. So a place that symmetry doesn't fix is usually taken from those bands, and is only rough.", "Coordinates of k are in the reciprocal axes of the conventional cell."], "values": {"band_gap_eV": 9.31, "gap_type": "indirect, but nearly direct", "valence_top_at": "near k = (0.5, 0, 0.39)", "conduction_bottom_at": "Γ", "least_direct_gap_eV": 9.33, "least_direct_gap_at": "Γ", "band_gap_with_spin_orbit_eV": 9.31}, "measured": ["Measured: optical gap 9.5 eV (absorption onset from transmission and excitation spectra)."], "structure": {"cell": {"a": 4.126, "b": 14.478, "c": 5.817}, "sites": [["Ba", "4a", 0, 0.1479, 0], ["Mg", "4a", 0, 0.4141, 0.0365], ["F", "4a", 0, 0.079, 0.5452], ["F", "4a", 0, 0.3039, 0.2337], ["F", "4a", 0, 0.333, 0.7719], ["F", "4a", 0, 0.4754, 0.3462]], "relaxed_in": "r²SCAN", "starting_structure": "a measured one from the Crystallography Open Database"}, "ground_state": {"method": "r²SCAN", "program": "dft", "energy_above_hull_meV_per_atom": 4, "band_gap_eV": 8.0, "magnetic_order": "none"}, "notes_on_the_results": {"notes": ["Spin–orbit coupling doesn't change the gap in r²SCAN on this structure, and so is taken not to change HSE06's."]}, "run_times": {"this_property": ["HSE06 single point with band energies (12 atoms, 36 k-points, bands at 3 k-points): 62 s on 16 vCPUs (AMD EPYC).", "r²SCAN+SOC single point with band energies (12 atoms, 48 k-points, with a search for the band edges): 2.4 min on 16 vCPUs (AMD EPYC).", "Together these used 54 vCPU-minutes.", "Of these, the runs added for a study of the band edges with spin–orbit coupling used 38 vCPU-minutes."]}}